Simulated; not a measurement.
{"formula": "Na2ZrOsO6", "space_group": "Fm-3m", "property": "plasma frequency and Fermi velocity", "method": {"name": "r²SCAN", "program": "The DFT code and BoltzTraP2 26.3.1", "known_error": "In our tests on 28 metals, its plasma frequencies missed the measured ones by 13% in the median and were mostly too high, most of all in the magnets Fe and FeSn, at 1.7 and 2.6 times the measured."}, "notes": ["BoltzTraP2 interpolated the bands from 663 irreducible k-points. The sums over the Fermi surface are at 300 K, without spin–orbit coupling, averaged over magnetic domains. The plasma frequency is Drude's, unscreened. All electrons are taken to have one mean free path λ, which isn't calculated. Correlations that make electrons heavier are left out.", "These are the figures of the magnetic order that is given, and can change much with that order.", "The remaining notes are on the crystal's structure and ground state.", "Without a U, r²SCAN can turn an insulating oxide or halide with moments into a metal.", "The magnetic orders were compared without spin–orbit coupling, which is strong on Os, and can change which is lowest.", "r²SCAN can give a metal moments that are too large, or that the real one lacks, and can choose the wrong order."], "values": {"plasma_frequency_eV": 2.17, "rms_fermi_velocity_1e5_m_per_s": 2.71, "resistivity_times_mean_free_path_1e-16_ohm_m2": 29.6}, "structure": {"cell": {"a": 7.919}, "sites": [["Na", "8c", 0.25, 0.25, 0.25], ["Zr", "4a", 0, 0, 0], ["Os", "4b", 0.5, 0.5, 0.5], ["O", "24e", 0.2607, 0, 0]], "relaxed_in": "r²SCAN", "starting_structure": "a calculated one from the Open Quantum Materials Database"}, "ground_state": {"method": "r²SCAN", "program": "dft", "energy_above_hull_meV_per_atom": 36, "magnetic_order": "antiferromagnetic"}, "notes_on_the_results": {"notes": ["On their own k-mesh, these sums have 0.30 states per eV and atom at the Fermi level."]}, "run_times": {"this_property": ["r²SCAN single point with band energies, 7 runs (20 atoms, 512 k-points, spin-polarised): from 13 s (bands at 42 k-points) to 98 s (bands at 320 k-points) on 16 vCPUs, summing to 5.4 min.", "BoltzTraP2, band interpolation and Boltzmann transport, 4 runs (20 atoms, 12 bands): from 3 s (42 irreducible k-points) to 5 s (663 irreducible k-points) on 4 vCPUs (Intel Xeon), summing to 14 s.", "Together these used 88 vCPU-minutes."]}}